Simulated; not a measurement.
{"what": "Modifying a surface, as before an etch: added H, on bare GaN(10-10)", "coverage": "4 H atoms in the cell, which is 4.1 per nm², or 2/3 for each (1×1) cell of the unreconstructed face", "series": "The coverage changes, through 2, 4, 6, 8, 12 and 18 in the cell.", "method": "Plane-wave PAW DFT in our DFT code, with a smooth cutoff centred on 570 eV, a Γ-centred 2×2 mesh, a dipole correction, and Gaussian smearing of 0.02 eV, extrapolated to zero. Slabs and gases were relaxed in r²SCAN+rVV10. RPBE, rev-vdW-DF2 and HSE06 are single points on the r²SCAN+rVV10 structures and lattice, and of those only rev-vdW-DF2 has dispersion. The cell keeps the untreated lattice, so a modified layer can be strained. Energies have no zero-point, thermal or spin–orbit terms, and none is a barrier. Each slab's energy had a search for lower electronic states, spin-polarised ones included (a lighter one in HSE06). Each gas is the lowest of a few shapes, in each functional's own lowest spin, which needn't be the measured ground state.", "starting_surface": "Ga₄₈N₄₈, over 98.6 Å². The slab was cut from the bulk crystal, with 4 bilayers and a bare, relaxed back. The lowest 2 are held.", "search": "Basin hopping with short anneals, on the learned potentials PET-MAD-XS and PET-MAD-S (1.6), which have no spin, tried 7,020 structures, with the added atoms on the surface, in its bonds and beneath it. The lowest structures on like materials and with other added elements were also tried here, first on a learned potential. The surface's own atoms could move, but none was added or lost. A structure didn't count if a molecule had come off (but for a hydride that hydrogen bonds hold), if two like added atoms had bonded, if one lay among the held atoms, or if it stood over 6 Å above the starting top. DFT calculated 16 of them and relaxed 5, with PET-MAD-S choosing the optimiser's steps. The lowest in this cell needn't be the real surface's form, nor one that it can reach.", "known_errors": "This surface's values haven't been checked against measurements. On elemental metals, r²SCAN+rVV10 overbound 14 measured adatoms by a mean 12% of their bonds (0.41 eV), and RPBE erred by 5%. Against nine measured enthalpies of reactions among main-group gases, the bare electronic energies were off by a mean 2% (0.16 eV) in r²SCAN+rVV10, 8% in RPBE, 5% in rev-vdW-DF2 and 2% in HSE06. Against four of tungsten's fluorides, which also lack spin–orbit coupling, r²SCAN+rVV10 overbound by a mean 7% (0.9 eV). Removal energies haven't been checked against measurements, and aren't etch rates. They can jump by several eV between coverages, with how well the hole heals. Of about 1,600 whose remaining atoms another calculation also reached, a fifth were over 10% lower with the rest in its lowest known form. RPBE's removal energies can be far below the others'. In one test each on Si, TiN and HfO₂, relaxing the slabs in RPBE at its own volume raised them by 1, 5 and 19% (up to 0.65 eV), which closed under a fifth of that difference. A second search, twice as hard and from another seed, ended over 0.05 eV a cell above or below the first in 3 of 78 plain overlayers, and in 33 of 76 rebuilt layers. Those 33 differed by a median 3% of the mean reaction energy (0.04 eV), and four by over 10%. On the same structures and one k-point, VASP differed from our DFT code by a mean 0.7% in both 173 reaction energies (0.01 eV) and 100 removal energies (0.03 eV).", "lowest_structure_in_r²SCAN+rVV10": "The added atoms lie on the surface, and break none of its back bonds.", "reaction_energies_eV (negative is downhill)": [{"reaction": "1/2 H₂(g) → H(surface)", "mean_from_the_starting_surface": {"r²SCAN+rVV10": -1.01, "RPBE": -0.83, "rev-vdW-DF2": -0.92, "HSE06": -1.01}, "methods_on_its_sign": "they agree", "mean_from_2_to_4_in_the_cell": {"r²SCAN+rVV10": -1.07, "RPBE": -0.89, "rev-vdW-DF2": -0.98, "HSE06": -1.07}}, {"reaction": "H(g) → H(surface)", "mean_from_the_starting_surface": {"r²SCAN+rVV10": -3.35, "RPBE": -3.12, "rev-vdW-DF2": -3.35, "HSE06": -3.28}, "methods_on_its_sign": "they agree"}], "taking_off_an_atom": {"about": "The energy to take one atom of the surface into the gas, alone or with ligands from within 5 Å. PET-MAD-S ranked up to 12 unlike atoms that have enough within that reach, mostly with only their own and the nearest others, and DFT relaxed what the easiest of those left behind. That had no further search, so each value is an upper bound on its reaction's energy in this cell. A lone atom was taken from a modified site. Bonds and moves are net changes, since a like atom can drop into the hole. Only these products were tried.", "from_this_surface": [{"leaves_as": "NH₃(g)", "its_unpaired_electrons_in_r²SCAN+rVV10": 0, "energy_eV": {"r²SCAN+rVV10": 4.12, "RPBE": 2.59, "rev-vdW-DF2": 3.31, "HSE06": 3.73}, "methods_on_the_sign": "they agree", "bonds_cut": {"Ga–N": 3, "Ga–H": 2, "N–H": 1}, "net_bonds_gained_by_the_rest": {"Ga–Ga": 1}, "its_ligands": "It had none of its 3 ligands, and took 3 from other atoms.", "atoms_tried": 3, "largest_move_of_the_rest_Å": 0.81}]}, "the_modified_layer": {"about": "All in r²SCAN+rVV10, as means over each group. For the surface's own atoms, two numbers are the values before and after the modification. Bonds are judged by distance. A back bond joins two of the starting surface's atoms, other than H and terminal groups, and counts as broken once it's 25% longer or another atom has gone into it. ICOHP (more negative for a stronger covalent bond, and not a bond energy) and the bond order ICOBI come from our DFT code's own, still provisional projection, and compare only between bonds of the same elements. Bader's charges are left out where their basins are in doubt. Löwdin's depend on the projection, and show only trends.", "added_atoms": [{"atoms": "2 H, bonded to 1 N", "height_over_those_Å": 0.96, "Bader_charge_e": 0.37, "Löwdin_charge_e": 0.32, "H–N": {"length_Å": 1.021, "ICOHP_eV": -8.72, "ICOBI": 0.86}}, {"atoms": "2 H, bonded to 1 Ga", "height_over_those_Å": 1.48, "Bader_charge_e": -0.41, "Löwdin_charge_e": -0.13, "H–Ga": {"length_Å": 1.556, "ICOHP_eV": -6.12, "ICOBI": 0.87}}], "lowest_and_highest_added_atom_over_the_starting_top_Å": [0.93, 1.6], "mean_distance_to_the_nearest_like_added_atom_Å": {"H": 2.47}, "the_surface's_atoms": [{"atoms": "2 Ga, bonded to 1 H of the added atoms", "rise_Å": 0.37, "Bader_charge_e": [1.55, 1.52], "change_of_Löwdin_charge_e": -0.21, "back_bonds_an_atom": {"before": 3.0, "kept": 3.0}, "kept_back_bonds": {"to": "N", "length_Å": [1.867, 1.962], "ICOHP_eV": [-6.69, -5.2], "ICOBI": [0.85, 0.65]}}, {"atoms": "2 N, bonded to 1 H of the added atoms", "rise_Å": -0.03, "Bader_charge_e": [-1.59, -1.49], "change_of_Löwdin_charge_e": 0.04, "back_bonds_an_atom": {"before": 3.0, "kept": 3.0}, "kept_back_bonds": {"to": "Ga", "length_Å": [1.858, 1.947], "ICOHP_eV": [-7.05, -5.53], "ICOBI": [0.867, 0.649]}}], "broken_back_bonds_in_the_cell": 0}, "levels_eV": {"about": "The edges are the highest filled and lowest empty levels on the mesh, from the vacuum over the top face. The whole slab's are often states of its untreated back, so the upper half's take only levels with a third or more of their weight above about the starting slab's middle, and can jump by 1 eV or more as a level crosses that share. They are a thin slab's, which may be surface states, and aren't the bulk's ionisation energy or electron affinity.", "edges": {"r²SCAN+rVV10": {"before": {"whole_slab": [-5.87, -3.91], "upper_half": [-5.87, -3.91]}, "after": {"whole_slab": [-5.85, -3.73], "upper_half": [-5.91, -3.73]}}, "HSE06": {"before": {"whole_slab": [-6.27, -3.46], "upper_half": [-6.27, -3.46]}, "after": {"whole_slab": [-6.31, -3.33], "upper_half": [-6.37, -2.58]}}}, "rise_of_the_vacuum_level_over_the_held_atoms'_potential": {"r²SCAN+rVV10": -0.05, "RPBE": -0.02, "rev-vdW-DF2": -0.09, "HSE06": 0.0}}, "other_structures": {"others_that_r²SCAN+rVV10_relaxed_to_within_0.01_to_0.2_eV_a_cell": 1, "some_with_other_sites_or_bonds (which needn't be the next lowest)": [{"r²SCAN+rVV10_energy_above_this_one_eV_a_cell": 0.75, "added_atoms": "3 H bonded to 1 N; 1 H bonded to 1 Ga. Broken bonds of the surface's own: 0."}, {"r²SCAN+rVV10_energy_above_this_one_eV_a_cell": 2.18, "added_atoms": "3 H bonded to 1 N; 1 H bonded to 1 Ga. Broken bonds of the surface's own: 1."}]}, "structure": {"about": "Relaxed in r²SCAN+rVV10, in Cartesian Å, and without its 48 deepest atoms.", "cell": [[10.845, 0.0, 0.0], [-4.937, 9.095, 0.0], [0.0, 0.0, 29.0]], "added": ["H 5.99 5.61 12.73", "H 8.46 1.06 12.73", "H 7.13 3.52 12.06", "H 4.66 8.07 12.06"], "others": ["Ga 5.76 6.04 11.25", "Ga 8.23 1.50 11.25", "N -0.78 4.74 11.13", "N 1.69 0.19 11.13", "N 4.50 1.72 11.13", "N 2.03 6.27 11.13", "N 7.29 3.21 11.10", "N 4.83 7.76 11.10", "Ga 5.36 0.14 10.87", "Ga 0.07 3.16 10.87", "Ga 2.89 4.69 10.87", "Ga -2.39 7.71 10.87", "Ga 0.33 6.05 10.35", "Ga 2.80 1.50 10.35", "Ga -2.44 4.57 10.27", "Ga 5.55 3.02 10.27", "Ga 3.08 7.57 10.27", "Ga 0.03 0.02 10.27", "N -0.60 7.76 10.25", "N 1.87 3.21 10.25", "N 7.14 0.21 10.24", "N 4.68 4.75 10.24", "N 7.43 6.25 10.24", "N 9.90 1.70 10.24", "N 3.09 0.96 8.41", "N 0.62 5.51 8.41", "N 8.67 3.99 8.40", "N 5.89 2.49 8.40", "N 3.43 7.03 8.40", "N 6.20 8.54 8.40", "Ga 6.83 0.78 8.38", "Ga 9.58 2.28 8.38", "Ga 7.12 6.82 8.38", "Ga 4.36 5.33 8.38", "Ga -0.92 8.35 8.35", "Ga 1.55 3.80 8.35", "Ga -1.07 5.31 7.51", "Ga 4.19 2.28 7.51", "Ga 1.72 6.82 7.51", "Ga 1.40 0.76 7.51", "Ga 6.98 3.80 7.49", "Ga 4.51 8.34 7.49", "N -2.01 7.02 7.48", "N 0.79 8.54 7.48", "N 3.26 4.00 7.48", "N 0.46 2.47 7.48", "N 6.05 5.51 7.47", "N 8.52 0.96 7.47"]}, "beyond_DFT": {"method": "The RPA is exact exchange and the random-phase approximation's correlation on PBEsol's orbitals, in our DFT code, as single points without spin on the r²SCAN+rVV10 structures, and rSE adds renormalised single excitations. The slabs have one shifted k-point, or 2×2 where that needed a large correction, and 10 Å or more of vacuum, and the response a cutoff of 200 eV, with our DFT code's own corrections for the mesh and that cutoff. A 2×2 mesh moved three such energies by at most 2%, and six with large corrections by 1 to 22% (about 0.02 eV at most). 400 eV moved three on Si(100) by about 1%. These values haven't been checked against measurements.", "k_mesh": "1×1", "reaction": "1/2 H₂(g) → H(surface)", "mean_from_the_starting_surface_eV": {"RPA": -0.93, "RPA+rSE": -0.89}}, "run_times": ["r²SCAN+rVV10 relaxation of the starting surface in our DFT code, with other functionals' single points (96 atoms): 776 s on 16 vCPUs (AMD EPYC).", "r²SCAN+rVV10 relaxations of a gas in our DFT code, with other functionals' single points, 3 runs (1 to 4 atoms): 29 to 164 s each on 8 vCPUs (AMD EPYC).", "relaxations with the treatment undone, on the learned potential PET-MAD-S (1.6): 30 s on 16 vCPUs (Intel Xeon).", "HSE06 single points in our DFT code, from r²SCAN+rVV10's states, 2 runs (96 to 100 atoms): 29 to 51 s each on one H100.", "basin hopping on the learned potentials PET-MAD-XS and PET-MAD-S (1.6), 2 runs (100 atoms): 894 to 1,027 s each on 16 vCPUs (Intel Xeon).", "r²SCAN+rVV10 relaxations of a coverage's candidates in our DFT code, with other functionals' single points (100 atoms): 3,459 s on 16 vCPUs (AMD EPYC).", "relaxations with a learned potential, and not DFT, 3 runs (100 atoms): 1 s each on one shared H100.", "r²SCAN+rVV10 relaxations of the surfaces that products leave behind, in our DFT code, with other functionals' single points (96 atoms): 564 s on 16 vCPUs (AMD EPYC).", "the RPA on PBEsol's orbitals, in our DFT code, 3 runs (2 to 100 atoms): 11 to 38 s each on one H100."]}